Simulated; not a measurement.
{"formula": "RbPuAu2Sb2", "space_group": "P-3m1", "property": "Mössbauer parameters", "of": {"nucleus": "121Sb"}, "method": {"name": "r²SCAN+rVV10", "program": "dft", "known_error": "These runs use the DFT code's usual PAW data, as the ground state did."}, "notes": ["The parameters are for atoms at rest. Velocities are for the γ ray of 37.13 keV. The coupling is eQVzz, for the ground level's tabulated quadrupole moment Q of −543 mb (Stone, IAEA, INDC(NDS)-0833, 2021).", "The hyperfine field rests on the calculated magnetic order, leaves out its orbital and dipolar parts, and isn't given as a value. At Sb in Pd₂MnSb it was 15% too large (Phys. Rev. C 13, OSTI 7362589).", "Spin–orbit coupling is left out, which can move the gradients at and beside Pu, Au and Sb. In our tests it moved some heavy elements' by next to nothing, and Bi's in Bi₂Se₃ by over half.", "The gradients are those of the magnetic state, whose order, uneven filling of the orbitals or slight distortion can give a site a gradient or an asymmetry that the structure's symmetry forbids.", "The remaining notes are on the crystal's structure and ground state.", "A partly filled 5f shell has several states in r²SCAN, and a calculation can end in one that is up to 0.1 eV per atom above the lowest, with another gap and another ranking of the magnetic orders. In our tests, r²SCAN's volumes for metals with moments on plutonium ran from 6% too small to 10% too large.", "The ground state's moments on plutonium are the spins alone, without the orbital moments that spin–orbit coupling brings. The real moments on plutonium, and their order, may be quite different, and in many such metals they vanish.", "DFT can miss strong correlation in the 5f bands of plutonium, so the real states at the Fermi level may be quite different.", "r²SCAN+rVV10 can give a metal moments that are too large, or that the real one lacks, and can choose the wrong order."], "caution": "The crystal's structure or ground state is in some doubt; see the notes after the results.", "values": {"sites": {"Sb": {"isomer_shift_mm_per_s": 1.02, "quadrupole_coupling_mm_per_s": 10.78, "Vzz_1e21_V_per_m2": -24.6, "asymmetry": 0.05, "Vzz_axis": "along c", "contact_hyperfine_field_T": null}}}, "structure": {"cell": {"a": 4.641, "c": 9.399}, "sites": [["Rb", "1a", 0, 0, 0], ["Pu", "1b", 0, 0, 0.5], ["Au", "2d", "1/3", "2/3", 0.3152], ["Sb", "2d", "1/3", "2/3", 0.7243]], "relaxed_in": "r²SCAN+rVV10", "starting_structure": "a calculated one from the Alexandria database"}, "ground_state": {"method": "r²SCAN+rVV10", "program": "dft", "energy_above_hull_meV_per_atom": 0, "magnetic_order": "antiferromagnetic"}, "notes_on_the_results": {"notes": ["At Sb the calculation gives a contact hyperfine field of size 5.6 T.", "The isomer shift is against InSb, from the density at the nucleus by a straight line that is fitted to the measured shifts of 16 sites. How well it ranks similar crystals hasn't been tested.", "The remaining notes are on the crystal's structure and ground state.", "The ground state's bands, in r²SCAN+rVV10, touch or overlap only slightly, and that functional can close a real gap."]}, "run_times": {"this_property": ["r²SCAN+rVV10 single point with electric field gradients, with its SCF unconverged, 3 runs (12 atoms, 588 k-points, spin-polarised): 5.4 to 13 min each on 16 vCPUs (Intel Xeon), summing to 27 min.", "r²SCAN+rVV10 search for the lowest filling of the orbitals with electric field gradients (12 atoms, 588 k-points, spin-polarised): 13 min on 16 vCPUs (Intel Xeon).", "r²SCAN+rVV10 single point with electric field gradients on a coarser k-mesh as a check, 3 runs (12 atoms, 288 k-points, spin-polarised): 81 s to 2.9 min each on 16 vCPUs (Intel Xeon), summing to 6.2 min.", "r²SCAN+rVV10 search for the lowest filling of the orbitals with electric field gradients on a coarser k-mesh as a check (12 atoms, 288 k-points, spin-polarised): 7.1 min on 16 vCPUs (Intel Xeon).", "Together these used 14 vCPU-hours."]}}